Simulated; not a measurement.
{"formula": "Hf2RhZn", "space_group": "P4/mmm", "property": "Bader charges", "method": {"name": "r²SCAN, with Bader's analysis of the density", "program": "our DFT code", "known_error": "In our tests on over 100 crystals, our DFT code's and VASP's mean charges of an element differed by 0.01 e in the median, and by about 0.3 e at most, in perchlorates, where our DFT code's match a calculation with all the electrons."}, "notes": ["A Bader charge is not an oxidation state: in a salt it's usually smaller, and in an alloy it also counts how the atoms share the space.", "Our own script averages the atoms' charges, and gives any maximum of the density on a bond between two like atoms of a non-metal or metalloid to those atoms.", "Electrons between the atoms, as in an electride, count as an atom's unless the density has a maximum there.", "The values leave out spin–orbit coupling."], "values": {"mean_charges_e": {"Hf": 1.4, "Rh": -1.74, "Zn": -1.06}, "mean_basin_volumes_Å3": {"Hf": 14.7, "Rh": 21.9, "Zn": 18.6}}, "structure": {"cell": {"a": 3.299, "c": 6.418}, "sites": [["Hf", "2g", 0, 0, 0.2453], ["Rh", "1c", 0.5, 0.5, 0], ["Zn", "1d", 0.5, 0.5, 0.5]], "relaxed_in": "r²SCAN", "starting_structure": "a calculated one from the Alexandria database"}, "ground_state": {"method": "r²SCAN", "program": "our DFT code", "energy_above_hull_meV_per_atom": 45, "magnetic_order": "none"}, "run_times": {"this_property": ["Our DFT code, r²SCAN single point with Bader charges (4 atoms, 3,072 k-points): 26 s on 4 vCPUs (AMD EPYC)."]}}